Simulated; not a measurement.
{"material": "amorphous Zr₇₅La₁₇Hf₈ oxide", "family": "amorphous high-κ oxides", "design": {"base": "Zr", "second": "Hf", "second_percent": 8, "third": "La", "third_percent": 17, "fourth": null, "fourth_percent": 0, "nitrogen": 0}, "nominal_atomic_percent": {"Hf": 2.74, "La": 5.83, "O": 65.69, "Zr": 25.73}, "method": "One cell of this glass, which learned potentials quenched from the melt and DFT then relaxed. One cell's values scatter about the glass's. Springs kept the hot anions from pairing. So fast a quench leaves more disorder than a real glass has, and the composition may really crystallise or unmix. VASP then calculated the cells in r²SCAN+rVV10 at one k-point, without spin. A cell counts as relaxed if no force is over 0.15 eV/Å. A learned potential proposes how the ions follow a strain or a field, and directions in which it slides are pinned. That can leave one cell's modulus a fifth too high. The moduli are Voigt's averages, an upper bound. Neighbours are counted within 1.32 times the cation's usual distance to its three nearest anions, and their means are over the cations. The mean bond length averages each kind of bond's median. The formation energy is from the elements' crystals and molecules, whose runs had their own cutoff and k-meshes, with no correction. The electrons' responses are plain r²SCAN's. The spectrum is of independent electrons on a finer mesh, with the empty bands raised by HSE06's shift. Tauc's line is fitted where α is 30,000 to 200,000 per cm, and no gap is given where it ends well below the cells' lowest transitions. The index is at 633 nm, from ε∞ in a finite field, with that spectrum's dispersion.", "check_against_measurements": {"summary": "Against measurements on dense films and bulk glasses of oxides and oxynitrides, this method's mean error, and its root-mean-square error in a change, were: density 1% low and 5% (45 cases); Young's modulus 18% low and 21% (29 cases); index 1% high and 3% (34 cases); dielectric constant κ 3% low and 37% (76 cases); Tauc gap 13% low and 23% (31 cases, and 1 with no value). Over amorphous materials of all sorts, they were 1% high and 2% for 50 bond lengths, and 1% high and 13% for 53 coordination numbers. No formation energy or thermal conductivity was compared.", "properties": {"density": {"bar": "met", "least_change_taken_as_resolved": "12%"}, "Young's modulus": {"bar": "missed, with an error in a change of 21% (23% among films), against a bar of 11% and 64% for predicting no change", "least_change_taken_as_resolved": "26%"}, "refractive index": {"bar": "missed, with an error in a change of 4.1% among films, against a bar of 3.5% and 19% for predicting no change", "least_change_taken_as_resolved": "7%"}, "dielectric constant κ": {"bar": "missed, with an error in a change of 37% (45% among films), against a bar of 15% and 90% for predicting no change", "least_change_taken_as_resolved": "57%"}, "Tauc gap": {"bar": "missed, with an error in a change of 23%, against a bar of 9% and 39% for predicting no change", "least_change_taken_as_resolved": "26%"}, "mean bond length": {"bar": "missed, with an error in a change of 2.7% among films, against a bar of 2% and 22% for predicting no change", "least_change_taken_as_resolved": "4%"}, "mean coordination number": {"bar": "missed, with an error in a change of 13% (15% among films), against a bar of 10% and 69% for predicting no change", "least_change_taken_as_resolved": "17%"}}}, "known_limit": "In the comparison with measurements, five of nine films with much La or Zr had a calculated κ of 1.6 to 1.8 times the measured one, though two of LaLuO₃ had a third too little. So a rise in κ that comes from adding either may not be real.", "atoms_in_the_cell": {"Hf": 3, "La": 6, "O": 67, "Zr": 26}, "density_g_per_cm3": 5.948, "youngs_modulus_gpa": 106.879, "mean_coordination": 6.514, "mean_bond_length_angstrom": 2.189, "formation_energy_ev_per_atom": -3.686, "static_dielectric_constant": 23.796, "refractive_index": 2.149, "tauc_gap_ev": 5.258, "bulk_modulus_gpa": 84.846, "shear_modulus_gpa": 41.424, "electronic_dielectric_constant": 4.467, "hse06_gap_between_levels_at_gamma_ev": 5.238, "failures": [], "structure_from_the_learned_potential": {"cubic_cell_side_angstrom": 11.05, "positions_angstrom": {"Hf": [[7.337, 1.025, 10.135], [10.166, 3.753, 6.067], [8.484, 0.545, 6.879]], "La": [[2.996, 0.71, 3.623], [0.452, 9.819, 8.912], [3.52, 1.191, 10.402], [8.682, 7.732, 7.024], [0.32, 6.842, 0.924], [8.785, 5.662, 3.68]], "O": [[4.875, 5.667, 2.077], [5.167, 2.63, 3.337], [9.448, 0.703, 10.223], [10.536, 5.795, 5.588], [10.398, 9.017, 10.835], [7.541, 7.216, 1.139], [2.692, 9.31, 8.234], [7.412, 3.786, 2.747], [10.475, 9.806, 4.253], [2.604, 7.033, 1.651], [6.947, 10.069, 11.02], [8.144, 3.86, 5.405], [4.53, 10.524, 6.492], [5.75, 3.149, 5.971], [2.81, 8.904, 3.457], [10.27, 10.655, 6.942], [10.341, 3.723, 4.028], [4.088, 5.885, 10.298], [8.942, 5.157, 7.668], [0.575, 4.368, 7.528], [0.626, 2.346, 5.863], [4.612, 8.158, 5.083], [7.284, 0.833, 2.917], [4.679, 5.557, 4.715], [1.395, 4.61, 1.389], [1.993, 8.501, 10.554], [0.546, 0.979, 3.127], [6.109, 8.433, 7.176], [1.904, 10.626, 5.417], [2.693, 4.443, 6.22], [0.966, 9.466, 1.93], [4.063, 3.177, 0.531], [3.783, 10.864, 1.404], [1.5, 5.951, 9.791], [10.912, 2.111, 0.981], [1.197, 8.18, 5.891], [8.064, 9.694, 5.678], [9.125, 1.074, 4.849], [0.952, 1.274, 8.323], [6.68, 0.779, 5.83], [5.008, 10.776, 3.796], [9.854, 4.858, 1.716], [6.964, 9.297, 3.346], [3.268, 6.995, 7.198], [6.089, 5.377, 7.763], [7.786, 8.176, 9.298], [4.803, 8.258, 10.093], [6.743, 2.232, 8.443], [7.772, 2.7, 0.158], [1.821, 3.129, 9.859], [10.507, 7.259, 3.019], [7.294, 6.704, 5.441], [6.584, 4.899, 0.181], [9.521, 6.331, 10.464], [4.897, 8.412, 1.795], [3.439, 1.93, 5.874], [9.108, 10.14, 1.717], [7.691, 10.715, 8.459], [2.403, 3.082, 3.482], [9.982, 3.813, 9.911], [3.805, 2.38, 8.366], [1.163, 0.251, 10.752], [10.846, 7.391, 8.041], [2.057, 6.41, 4.251], [5.255, 0.194, 9.087], [9.157, 2.406, 7.321], [5.834, 1.221, 0.603]], "Zr": [[5.984, 3.215, 1.318], [5.596, 6.692, 0.576], [2.695, 4.539, 10.98], [8.604, 10.423, 3.666], [0.833, 8.411, 3.862], [2.886, 9.012, 1.249], [5.842, 10.516, 1.967], [7.043, 2.418, 4.253], [7.309, 3.878, 7.345], [2.039, 2.776, 7.425], [8.474, 8.633, 0.092], [3.852, 6.983, 3.346], [5.073, 1.372, 7.171], [0.109, 0.464, 5.29], [10.978, 2.051, 9.944], [10.599, 5.6, 8.88], [3.902, 3.657, 4.762], [3.024, 9.093, 6.309], [6.114, 9.36, 8.992], [8.651, 4.594, 0.235], [3.064, 7.367, 9.27], [1.427, 6.108, 6.135], [0.513, 3.204, 2.592], [6.032, 9.717, 5.248], [10.882, 11.01, 1.218], [5.487, 6.559, 6.305]]}}, "structure_relaxed_by_dft": {"cubic_cell_side_angstrom": 11.035, "positions_angstrom": {"Hf": [[7.327, 1.021, 10.126], [10.139, 3.747, 6.058], [8.483, 0.532, 6.867]], "La": [[2.999, 0.727, 3.595], [0.475, 9.807, 8.882], [3.5, 1.178, 10.376], [8.698, 7.715, 6.999], [0.321, 6.803, 0.94], [8.761, 5.663, 3.674]], "O": [[4.83, 5.655, 2.065], [5.157, 2.618, 3.345], [9.444, 0.687, 10.229], [10.495, 5.798, 5.572], [10.397, 9.035, 10.809], [7.547, 7.155, 1.135], [2.693, 9.291, 8.219], [7.399, 3.781, 2.748], [10.457, 9.795, 4.257], [2.575, 7.026, 1.665], [6.942, 10.025, 11.003], [8.125, 3.847, 5.417], [4.519, 10.518, 6.483], [5.74, 3.153, 5.983], [2.814, 8.906, 3.459], [10.263, 10.632, 6.937], [10.303, 3.72, 4.026], [4.075, 5.87, 10.292], [8.94, 5.148, 7.661], [0.568, 4.368, 7.507], [0.62, 2.351, 5.855], [4.612, 8.153, 5.068], [7.284, 0.837, 2.903], [4.683, 5.553, 4.706], [1.394, 4.597, 1.395], [2.0, 8.484, 10.541], [0.53, 0.988, 3.131], [6.1, 8.426, 7.155], [1.913, 10.628, 5.402], [2.694, 4.458, 6.226], [0.956, 9.464, 1.93], [4.039, 3.146, 0.548], [3.778, 10.851, 1.396], [1.502, 5.934, 9.778], [10.908, 2.094, 0.965], [1.189, 8.192, 5.882], [8.065, 9.693, 5.674], [9.112, 1.085, 4.854], [0.959, 1.265, 8.297], [6.672, 0.781, 5.822], [5.007, 10.767, 3.781], [9.85, 4.843, 1.703], [6.961, 9.277, 3.348], [3.287, 6.993, 7.181], [6.085, 5.39, 7.775], [7.809, 8.176, 9.26], [4.818, 8.222, 10.067], [6.731, 2.232, 8.46], [7.758, 2.702, 0.153], [1.805, 3.129, 9.838], [10.466, 7.262, 3.022], [7.296, 6.7, 5.436], [6.537, 4.871, 0.181], [9.513, 6.347, 10.452], [4.888, 8.397, 1.789], [3.429, 1.934, 5.868], [9.085, 10.095, 1.709], [7.68, 10.711, 8.453], [2.39, 3.086, 3.483], [9.954, 3.813, 9.91], [3.804, 2.384, 8.362], [1.186, 0.258, 10.72], [10.889, 7.346, 7.992], [2.05, 6.423, 4.265], [5.246, 0.187, 9.075], [9.141, 2.4, 7.335], [5.833, 1.201, 0.599]], "Zr": [[5.966, 3.19, 1.326], [5.581, 6.678, 0.568], [2.697, 4.524, 10.974], [8.595, 10.414, 3.653], [0.831, 8.407, 3.849], [2.867, 9.008, 1.253], [5.832, 10.483, 1.949], [7.044, 2.413, 4.258], [7.291, 3.876, 7.363], [2.039, 2.783, 7.405], [8.483, 8.592, 0.085], [3.84, 6.973, 3.346], [5.063, 1.378, 7.164], [0.12, 0.471, 5.277], [10.961, 2.053, 9.913], [10.592, 5.578, 8.88], [3.892, 3.661, 4.76], [3.028, 9.088, 6.283], [6.113, 9.346, 8.973], [8.612, 4.607, 0.241], [3.063, 7.352, 9.253], [1.394, 6.12, 6.155], [0.494, 3.191, 2.592], [6.028, 9.711, 5.236], [10.846, 10.987, 1.169], [5.479, 6.556, 6.302]]}}, "run_times": ["melt and quench on the learned potential PET-MAD-S 1.6 (with VASP's single points, to correct its pressure), 6 runs (99 to 102 atoms): 5,313 to 8,990 s each on 4 vCPUs (AMD EPYC).", "r²SCAN+rVV10 relaxation in VASP, 6 runs (99 to 102 atoms): 318 to 1,070 s each on 16 vCPUs (AMD EPYC, Intel Xeon).", "r²SCAN response to a field in VASP, 4 runs (99 to 102 atoms): 1,966 to 4,041 s each on 16 vCPUs (AMD EPYC, Intel Xeon).", "r²SCAN response to a field in VASP (again, by damped steps, as the Born charges had missed their sum rule) (102 atoms): 4,430 s on 16 vCPUs (AMD EPYC).", "r²SCAN+rVV10 force constants in VASP, 4 runs (99 to 102 atoms): 673 to 1,119 s each on 16 vCPUs (AMD EPYC).", "r²SCAN+rVV10 elastic constants in VASP, 6 runs (99 to 102 atoms): 959 to 1,754 s each on 16 vCPUs (AMD EPYC, Intel Xeon).", "HSE06 levels in VASP, 4 runs (99 to 102 atoms): 189 to 520 s each on 16 vCPUs (AMD EPYC).", "r²SCAN optical spectrum in VASP, 4 runs (99 to 102 atoms): 732 to 1,266 s each on 16 vCPUs (AMD EPYC, Intel Xeon)."]}